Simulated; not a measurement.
{"material": "amorphous SiO₂/largely crystalline HfO₂ with an oxide layer of 75% Zr and 25% Hg", "family": "dipole layers between amorphous silica and largely crystalline hafnia", "design": {"dopant": "Zr", "codopant": "Hg", "share": 25}, "added_cations_1e14_per_cm2": {"Hg": 1.81, "Zr": 5.44}, "method": "Learned potentials made this structure. NEP89 quenched the two films, and PET-MAD relaxed them, and then, with every mass set to 25 u, melted the middle of the stack at 5000 K, held it at 3200 K for 4.5 ps, cooled it to 1400 K in 9 ps and then to 100 K, and relaxed it. r²SCAN at 500 eV (PAW, Γ point, dipole correction) then relaxed it for up to 12 steps, towards 0.12 eV/Å. Atoms tagged 0 stayed where the potentials put them, and those tagged 2 moved as one body. The undoped stacks' and crystalline oxides' values were calculated beforehand in the DFT code, with the same PAW files. A threshold shift is the vacuum step of a blank, which is the same stack with a layer of HfO₂, less this stack's.", "check_against_measurements": "This method missed its check: for six elements, differences between mean shifts were 0.32 V off, where 0.25 was allowed and predicting no change gives 0.44. That supports a large change's direction, and not its size. The other quantities are unchecked. No measured shift was compared for Hg. No measured shift was compared for Zr.", "limits": "There is no silicon channel, gate metal or fixed charge, and the layer was put at the interface by hand. The potentials have no explicit long-range electrostatics. PET-MAD's energies favour large dipoles more than r²SCAN's do, so it probably exaggerates differences between layers. The slab's free faces can set its gap. The melt's height is fixed by an assumed volume for each oxide, which the added thickness mostly repeats.", "note": "This is one small glass. Its step scatters from glass to glass by 0.6 to 1.2 V, depending on the layer, so only the mean of many is a prediction. A state's shares are as the DFT code divides it among the atoms, and another division would give other shares.", "zero_of_the_shifts": "The blank only adds HfO₂ to HfO₂, which should shift nothing, yet its vacuum step lies 0.26 ± 0.05 V from that of the stack with no layer, for an unknown cause. So the zero of these shifts is unsure by about that much, and those from the blank were mostly more negative than the measured ones.", "threshold_shift_of_all_cells_V": {"mean": -0.465, "standard_error": 0.078, "cells": 104, "mean_from_the_stack_with_no_layer": -0.166}, "r2SCAN": {"vacuum_step_hafnia_less_silica_eV": -1.667, "slab_gap_eV": 3.659, "highest_filled_state_shares": {"Si": 0.0, "O": 0.96, "Hf": 0.02, "Zr": 0.02, "Hg": 0.0}, "lowest_empty_state_shares": {"Si": 0.02, "O": 0.5, "Hf": 0.04, "Zr": 0.07, "Hg": 0.37}, "threshold_shift_V": -0.308, "largest_force_left_eV_per_angstrom": 0.07, "dopants": {"Hg": {"effective_coordination_number": 2.24, "oxygen_bond_angstrom": 2.041, "share_of_its_oxygens_on_Si": 0.6, "share_of_its_oxygens_on_Hf": 0.4}, "Zr": {"effective_coordination_number": 5.47, "oxygen_bond_angstrom": 2.094, "share_of_its_oxygens_on_Si": 0.28, "share_of_its_oxygens_on_Hf": 0.83}}, "Si_O_Si_bridges": 41, "oxygens_on_one_Si": 15, "O_O_bonds": 0}, "structure_from_the_learned_potentials": {"cell_angstrom": [10.5, 10.5, 29.0], "elements": "Si Si O O O Si O Si Si O O Si O O Si O O O O O O Si O O Si Si Si Si O O O Si O O O O Si O Si O O O O O Si O O O Si O O Si O Si O O Si O O O Si O Si O O O O O Si O Si O O O O Hf O Hf O Hf O O Hf O Hf Hf O O Hf O O O Hf O Hf O Hf O O O Hf O Hf O Hf Hf O Hf O O O O O O O O O O O O Hf O O O O Hf Hf O O Hf O O O Hf Hf Hf O Hf O O Hf O O O O Zr O Zr O Zr Hg O O O O O Zr O Zr O Hg O Zr O O O", "tags": "0110110001000111101101101011110110011101111111001001001110100000110001002121111122221222211212122111112211122121112121212212121212222122211122111111111111111111111111", "positions_angstrom": [[5.265, 9.789, 6.239], [7.543, 5.77, 9.255], [0.092, 6.916, 11.59], [4.364, 3.748, 6.643], [8.645, 5.272, 10.36], [1.47, 3.7, 12.662], [2.082, 4.79, 7.294], [4.171, 7.804, 8.252], [0.012, 1.104, 6.966], [1.96, 8.725, 11.439], [4.382, 6.175, 7.971], [0.307, 8.926, 5.974], [2.952, 1.602, 7.448], [7.919, 1.055, 12.144], [9.228, 7.798, 11.491], [9.416, 10.49, 14.983], [2.076, 5.135, 16.403], [5.263, 8.869, 7.616], [9.074, 2.722, 10.386], [6.497, 2.956, 10.95], [6.665, 4.502, 8.764], [3.142, 9.605, 10.761], [1.799, 2.919, 9.192], [0.81, 10.486, 6.077], [9.39, 8.958, 14.309], [8.231, 9.89, 6.211], [8.952, 8.257, 18.959], [6.254, 7.058, 11.542], [2.718, 6.29, 10.932], [4.416, 2.035, 13.672], [0.596, 0.721, 8.464], [1.687, 7.176, 11.858], [0.627, 4.253, 13.967], [3.448, 6.298, 5.603], [4.139, 8.991, 5.313], [5.201, 5.894, 12.055], [3.115, 1.152, 13.214], [9.546, 5.692, 15.471], [2.056, 1.378, 8.782], [3.921, 8.517, 9.75], [9.139, 8.241, 9.894], [2.734, 0.35, 9.796], [6.466, 6.796, 9.938], [2.989, 4.301, 12.488], [9.844, 4.151, 10.279], [8.412, 3.531, 12.78], [1.498, 8.148, 5.183], [10.365, 4.466, 8.77], [7.958, 2.54, 11.569], [6.758, 9.815, 5.552], [2.825, 8.132, 7.394], [5.708, 3.526, 9.656], [8.307, 6.558, 8.063], [2.994, 7.885, 5.786], [3.631, 0.046, 12.076], [2.58, 0.374, 14.608], [3.83, 5.203, 11.431], [8.932, 0.849, 6.602], [9.379, 8.98, 12.65], [9.318, 9.075, 5.285], [3.603, 5.219, 6.864], [0.397, 2.699, 6.855], [4.455, 2.186, 7.25], [5.073, 0.924, 6.413], [4.373, 4.278, 10.203], [0.539, 4.118, 11.38], [5.297, 2.321, 8.649], [10.45, 8.149, 7.392], [1.056, 3.74, 7.964], [3.976, 9.798, 18.106], [9.045, 8.014, 8.222], [8.076, 9.159, 7.644], [2.137, 5.671, 23.757], [5.137, 2.762, 16.558], [9.132, 5.67, 23.754], [0.34, 6.036, 19.727], [7.829, 7.092, 12.043], [3.894, 5.977, 19.745], [9.571, 2.609, 16.244], [7.44, 0.529, 19.677], [9.126, 2.861, 23.813], [2.131, 0.42, 23.763], [0.384, 1.712, 23.391], [0.388, 0.458, 21.808], [7.903, 0.861, 16.266], [9.139, 9.55, 22.294], [9.137, 0.422, 23.765], [0.383, 3.185, 22.005], [3.885, 6.96, 23.39], [9.572, 0.595, 17.658], [5.646, 9.757, 20.08], [5.634, 8.11, 23.817], [5.584, 3.171, 18.473], [5.63, 0.42, 23.75], [0.982, 6.314, 15.057], [7.392, 0.453, 21.807], [2.135, 4.298, 22.286], [9.248, 9.64, 20.098], [2.057, 7.151, 19.742], [3.551, 2.314, 18.798], [3.866, 6.15, 16.434], [5.772, 7.22, 16.538], [9.13, 4.296, 22.288], [7.37, 5.707, 21.807], [7.402, 5.768, 19.667], [3.97, 0.58, 19.695], [7.343, 2.225, 14.972], [5.628, 4.3, 22.29], [2.137, 2.862, 23.814], [9.001, 7.104, 20.175], [2.135, 8.113, 23.816], [8.176, 6.959, 17.95], [2.103, 10.059, 20.085], [5.75, 1.723, 19.886], [7.389, 8.431, 22.005], [9.133, 4.521, 20.164], [5.63, 5.668, 23.768], [9.044, 1.746, 20.009], [3.872, 0.451, 21.802], [0.132, 8.146, 14.897], [5.635, 9.542, 22.286], [5.627, 2.86, 23.814], [0.214, 4.738, 18.205], [3.886, 8.427, 21.997], [6.198, 10.189, 16.529], [3.88, 1.711, 23.383], [2.085, 3.67, 17.961], [3.882, 3.175, 21.989], [5.576, 4.559, 20.149], [7.384, 6.96, 23.391], [0.388, 8.431, 21.995], [0.389, 5.708, 21.802], [7.377, 3.18, 21.995], [0.281, 0.506, 19.469], [0.387, 6.964, 23.385], [2.136, 9.548, 22.288], [3.889, 5.704, 21.806], [5.651, 8.56, 18.156], [2.345, 7.606, 16.26], [7.358, 1.842, 18.008], [7.38, 1.714, 23.386], [9.14, 8.11, 23.817], [4.062, 4.797, 18.037], [4.526, 5.084, 14.956], [1.96, 6.769, 13.394], [8.95, 3.833, 14.67], [5.852, 7.071, 19.607], [2.133, 8.514, 18.112], [5.55, 8.448, 11.959], [0.641, 0.977, 16.178], [4.378, 0.091, 15.644], [7.367, 4.336, 18.224], [0.731, 2.363, 18.917], [0.024, 8.023, 18.431], [2.194, 4.656, 20.047], [1.396, 10.366, 17.654], [7.702, 6.617, 15.97], [7.647, 9.255, 18.448], [5.523, 3.389, 14.789], [1.857, 2.414, 16.437], [6.664, 10.078, 11.976], [7.186, 4.833, 15.102], [9.242, 3.136, 18.514], [8.033, 8.234, 14.889], [3.899, 7.36, 18.218], [1.82, 2.079, 12.765]]}, "structure_after_r2SCAN": {"cell_angstrom": [10.5, 10.5, 29.0], "elements": "Si Si O O O Si O Si Si O O Si O O Si O O O O O O Si O O Si Si Si Si O O O Si O O O O Si O Si O O O O O Si O O O Si O O Si O Si O O Si O O O Si O Si O O O O O Si O Si O O O O Hf O Hf O Hf O O Hf O Hf Hf O O Hf O O O Hf O Hf O Hf O O O Hf O Hf O Hf Hf O Hf O O O O O O O O O O O O Hf O O O O Hf Hf O O Hf O O O Hf Hf Hf O Hf O O Hf O O O O Zr O Zr O Zr Hg O O O O O Zr O Zr O Hg O Zr O O O", "tags": "0110110001000111101101101011110110011101111111001001001110100000110001002121111122221222211212122111112211122121112121212212121212222122211122111111111111111111111111", "positions_angstrom": [[5.265, 9.789, 6.239], [7.546, 5.763, 9.24], [0.098, 6.769, 11.484], [4.364, 3.748, 6.643], [8.628, 5.235, 10.349], [1.507, 3.561, 12.508], [2.082, 4.79, 7.294], [4.171, 7.804, 8.252], [0.012, 1.104, 6.966], [1.89, 8.649, 11.268], [4.382, 6.175, 7.971], [0.307, 8.926, 5.974], [2.952, 1.602, 7.448], [7.969, 0.904, 11.862], [9.255, 7.688, 11.411], [9.659, 10.475, 14.643], [2.237, 5.026, 16.112], [5.263, 8.869, 7.616], [9.019, 2.662, 10.158], [6.486, 2.932, 10.941], [6.665, 4.502, 8.764], [3.108, 9.539, 10.672], [1.808, 2.917, 9.187], [0.81, 10.486, 6.077], [9.566, 8.912, 14.107], [8.231, 9.89, 6.211], [9.126, 8.033, 18.564], [6.271, 6.986, 11.536], [2.724, 6.218, 10.753], [4.478, 1.902, 13.426], [0.596, 0.721, 8.464], [1.692, 7.09, 11.684], [0.703, 4.103, 13.823], [3.448, 6.298, 5.603], [4.139, 8.991, 5.313], [5.196, 5.816, 11.97], [3.156, 1.036, 13.048], [9.646, 5.618, 15.158], [2.056, 1.378, 8.782], [3.972, 8.472, 9.752], [9.148, 8.212, 9.865], [2.745, 0.314, 9.746], [6.489, 6.809, 9.926], [2.991, 4.21, 12.337], [9.8, 4.088, 10.228], [8.542, 3.376, 12.57], [1.498, 8.148, 5.183], [10.365, 4.466, 8.77], [7.979, 2.418, 11.389], [6.758, 9.815, 5.552], [2.825, 8.132, 7.394], [5.721, 3.513, 9.635], [8.307, 6.558, 8.063], [2.994, 7.885, 5.786], [3.663, -0.111, 11.974], [2.633, 0.231, 14.414], [3.824, 5.156, 11.324], [8.932, 0.849, 6.602], [9.486, 8.91, 12.473], [9.318, 9.075, 5.285], [3.603, 5.219, 6.864], [0.397, 2.699, 6.855], [4.455, 2.186, 7.25], [5.073, 0.924, 6.413], [4.365, 4.242, 10.106], [0.514, 3.977, 11.288], [5.297, 2.321, 8.649], [10.45, 8.149, 7.392], [1.056, 3.74, 7.964], [4.125, 9.631, 17.721], [9.045, 8.014, 8.222], [8.076, 9.159, 7.644], [2.316, 5.431, 23.348], [5.284, 2.546, 16.203], [9.311, 5.431, 23.344], [0.513, 5.818, 19.331], [7.858, 7.016, 12.032], [4.081, 5.776, 19.351], [9.734, 2.47, 15.987], [7.629, 0.314, 19.282], [9.304, 2.622, 23.404], [2.31, 0.18, 23.354], [0.562, 1.472, 22.982], [0.566, 0.219, 21.398], [8.046, 0.639, 15.935], [9.318, 9.31, 21.884], [9.316, 0.182, 23.356], [0.562, 2.945, 21.596], [4.063, 6.721, 22.98], [9.698, 0.359, 17.307], [5.806, 9.535, 19.679], [5.813, 7.871, 23.407], [5.766, 2.959, 18.098], [5.809, 0.18, 23.34], [1.09, 6.211, 14.846], [7.571, 0.214, 21.398], [2.314, 4.058, 21.877], [9.435, 9.406, 19.7], [2.228, 6.922, 19.37], [3.727, 2.132, 18.438], [4.043, 6.003, 16.072], [5.912, 7.082, 16.157], [9.309, 4.056, 21.878], [7.549, 5.467, 21.398], [7.577, 5.551, 19.267], [4.137, 0.393, 19.307], [7.51, 2.059, 14.693], [5.806, 4.06, 21.881], [2.316, 2.623, 23.405], [9.17, 6.89, 19.789], [2.313, 7.873, 23.406], [8.341, 6.742, 17.573], [2.28, 9.823, 19.696], [5.926, 1.492, 19.493], [7.568, 8.191, 21.595], [9.306, 4.307, 19.767], [5.808, 5.429, 23.359], [9.225, 1.519, 19.638], [4.051, 0.212, 21.393], [0.276, 8.071, 14.7], [5.814, 9.302, 21.877], [5.806, 2.621, 23.405], [0.375, 4.529, 17.815], [4.064, 8.187, 21.587], [6.318, 10.028, 16.228], [4.058, 1.471, 22.974], [2.272, 3.489, 17.585], [4.06, 2.935, 21.58], [5.758, 4.333, 19.756], [7.562, 6.72, 22.982], [0.566, 8.191, 21.585], [0.568, 5.468, 21.393], [7.556, 2.941, 21.586], [0.446, 0.299, 19.092], [0.566, 6.724, 22.976], [2.315, 9.309, 21.879], [4.068, 5.464, 21.396], [5.8, 8.395, 17.791], [2.532, 7.476, 15.921], [7.53, 1.645, 17.644], [7.559, 1.474, 22.976], [9.318, 7.871, 23.408], [4.271, 4.62, 17.646], [4.674, 4.894, 14.625], [2.054, 6.663, 13.191], [9.091, 3.699, 14.442], [6.028, 6.843, 19.209], [2.3, 8.33, 17.778], [5.569, 8.338, 12.053], [0.812, 0.843, 15.87], [4.471, -0.035, 15.395], [7.536, 4.132, 17.819], [0.9, 2.134, 18.482], [0.194, 7.79, 18.03], [2.364, 4.433, 19.646], [1.552, 10.174, 17.301], [7.827, 6.52, 15.603], [7.82, 9.028, 18.075], [5.688, 3.224, 14.459], [2.047, 2.293, 16.041], [6.676, 9.962, 11.906], [7.318, 4.707, 14.785], [9.411, 2.926, 18.134], [8.184, 8.306, 14.746], [4.07, 7.199, 17.872], [1.862, 1.946, 12.584]]}, "run_times": ["melt and quench of 2 cells with the learned potential PET-MAD, 64 runs (166 atoms): 2,075 to 6,027 s each on 4 vCPUs (AMD EPYC, Intel Xeon).", "r²SCAN relaxation, 120 runs (166 atoms): 161 to 1,134 s each on 16 vCPUs (AMD EPYC, Intel Xeon).", "HSE06 single point, 3 runs (166 atoms): 475 to 554 s each on 16 vCPUs (AMD EPYC)."]}